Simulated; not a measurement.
{"formula": "CrSbSe4", "space_group": "C2/m", "property": "phonon spectrum", "method": {"name": "harmonic phonons by finite displacements in r²SCAN+rVV10", "program": "The DFT code for the forces and phonopy 4.13 for the interpolation, with our own scripts for the force constants and sums", "known_error": "In our tests on crystals that r²SCAN makes magnetic metals, the highest optical frequency at Γ, without any longitudinal shift, was typically 4% from the measured one and at worst 19% (12 crystals), but it gave a stable ferromagnet (hcp Co) a large imaginary mode in two programs."}, "notes": ["The force constants are from frozen waves at 6 distinct wavevectors, on a superlattice that is at least 7 Å across. The softest waves were calculated again with more k-points.", "In its magnetic state the force constants repeat in a cell 2 times the primitive one, in which modes are counted.", "The electrons are smeared by 0.15 eV, which weakens any anomaly that comes from the Fermi surface.", "The modes are counted in a larger cell than the crystal's primitive one, and each wave holds several of the crystal's own. So Γ, the zone's boundary and a wave that doubles the cell are here the larger cell's, and no frequency counts as the crystal's value at one of those.", "The sums over the modes are given whether or not the crystal survives to each temperature, and leave out anharmonicity, thermal expansion, the electrons' part and the spins' part.", "The k-points can move a metal's low modes far: in our tests a denser mesh raised one by half in one metal, and made a large imaginary one real in another.", "An instability that the Fermi surface causes between the calculated wavevectors could be missed, as could a weak one to a uniform strain.", "The Debye temperature is that of a Debye spectrum with the same mean frequency, and can lie far from the usual one, which rests on the sound waves.", "Wavevectors q are in the reciprocal axes of the conventional cell.", "The values leave out spin–orbit coupling.", "The remaining notes are on the crystal's structure and ground state.", "Without a U, r²SCAN+rVV10 can turn an insulating sulfide or selenide with moments into a metal, as r²SCAN did GaV₄S₈ in our tests, though most such metals had no gap in HSE06 either.", "r²SCAN+rVV10 can give a metal moments that are too large, or that the real one lacks, and can choose the wrong order."], "caution": "Some of these results are doubtful; see the notes after them.", "values": {"has_imaginary_modes": false, "highest_frequency_cm-1": 285, "dispersion_in_the_larger_cell_cm-1": {"(ζ, 0, 0)": {"ζ = 0": [0, 0, 0, 46, 54, 54, 69, 82, 88, 98, 110, 129, 135, 136, 141, 143, 147, 151, 152, 153, 160, 160, 166, 175, 178, 188, 196, 202, 213, 226, 231, 235, 257, 264, 265, 285], "ζ = 1/2*": [15, 18, 31, 44, 55, 56, 69, 82, 86, 96, 110, 131, 136, 136, 139, 141, 145, 153, 154, 156, 159, 160, 167, 175, 178, 186, 196, 203, 214, 229, 230, 234, 257, 263, 267, 285], "ζ = 1": [21, 26, 45, 46, 52, 59, 68, 82, 83, 95, 109, 133, 136, 137, 137, 140, 142, 154, 155, 158, 159, 161, 170, 175, 177, 183, 195, 203, 214, 230, 232, 234, 256, 261, 268, 285]}, "(0, ζ, 0)": {"ζ = 0": [0, 0, 0, 46, 54, 54, 69, 82, 88, 98, 110, 129, 135, 136, 141, 143, 147, 151, 152, 153, 160, 160, 166, 175, 178, 188, 196, 202, 213, 226, 231, 235, 257, 264, 265, 285], "ζ = 1/2*": [60, 66, 81, 88, 93, 97, 99, 118, 129, 130, 135, 137, 139, 143, 144, 148, 151, 158, 162, 162, 165, 166, 166, 167, 173, 178, 193, 195, 207, 207, 230, 230, 252, 256, 269, 272], "ζ = 1": [21, 26, 45, 46, 52, 59, 68, 82, 83, 95, 109, 133, 136, 137, 137, 140, 142, 154, 155, 158, 159, 161, 170, 175, 177, 183, 195, 203, 214, 230, 232, 234, 256, 261, 268, 285]}, "(0, 0, ζ)": {"ζ = 0": [0, 0, 0, 46, 54, 54, 69, 82, 88, 98, 110, 129, 135, 136, 141, 143, 147, 151, 152, 153, 160, 160, 166, 175, 178, 188, 196, 202, 213, 226, 231, 235, 257, 264, 265, 285], "ζ = 1/8*": [10, 18, 30, 36, 48, 65, 73, 81, 83, 85, 119, 129, 135, 136, 141, 143, 148, 151, 152, 153, 159, 159, 167, 175, 178, 186, 197, 201, 216, 225, 231, 234, 258, 264, 268, 282], "ζ = 1/4": [22, 22, 34, 34, 57, 58, 77, 77, 77, 78, 127, 127, 136, 136, 142, 142, 150, 151, 152, 152, 157, 158, 171, 172, 182, 182, 198, 200, 220, 222, 233, 233, 259, 264, 275, 275]}}, "density_of_states": {"bin_width_cm-1": 20, "percent_of_modes": [0, 2, 5, 6, 9, 4, 11, 20, 12, 9, 5, 5, 6, 6, 0]}, "mean_frequency_cm-1": 155, "mean_frequency_by_element_cm-1": {"Cr": 221, "Sb": 136, "Se": 144}, "debye_temperature_of_the_mean_frequency_K": 298, "widest_gap_cm-1": 0, "zero_point_energy_meV_per_atom": 28.9, "vibrational_free_energy_meV_per_atom": {"50 K": 28, "100 K": 24, "200 K": 4, "298 K": -28, "600 K": -168, "1000 K": -413}, "vibrational_entropy_J_per_K_mol_atoms": {"50 K": 3.9, "100 K": 12.4, "200 K": 26.1, "298 K": 35.3, "600 K": 52.2, "1000 K": 64.9}, "isochoric_heat_capacity_J_per_K_mol_atoms": {"50 K": 7.7, "100 K": 16.6, "200 K": 22.2, "298 K": 23.7, "600 K": 24.6, "1000 K": 24.8}, "isochoric_specific_heat_at_298_K_J_per_g_K": 0.29, "mean_on_site_force_constant_N_per_m": {"Cr": 162, "Sb": 162, "Se": 108}, "rms_displacement_along_one_axis_at_298_K_Å": {"Cr": 0.09, "Sb": 0.096, "Se": 0.097}, "rms_displacement_along_one_axis_at_0_K_Å": {"Cr": 0.043, "Sb": 0.037, "Se": 0.042}, "rms_displacement_by_axis_at_298_K_Å": {"Cr": {"a": 0.105, "b": 0.084, "c": 0.08}, "Sb": {"a": 0.116, "b": 0.084, "c": 0.084}, "Se": {"a": 0.101, "b": 0.094, "c": 0.094}}}, "structure": {"cell": {"a": 12.101, "b": 3.723, "c": 6.45, "beta": 99.22}, "sites": [["Cr", "2a", 0, 0, 0], ["Sb", "2d", 0, 0.5, 0.5], ["Se", "4i", 0.1285, 0, 0.3509], ["Se", "4i", 0.3808, 0, 0.1168]], "relaxed_in": "r²SCAN+rVV10", "starting_structure": "a calculated one from the Alexandria database"}, "ground_state": {"method": "r²SCAN+rVV10", "program": "dft", "energy_above_hull_meV_per_atom": 18, "magnetic_order": "antiferromagnetic", "kind_of_order_is_decided_in_this_method": false}, "notes_on_the_results": {"notes": ["At Γ the optical modes are at 46, 54, 54, 69, 82, 88, 98, 110, 129, 135, 136, 141, 143, 147, 151, 152, 153, 160, 160, 166, 175, 178, 188, 196, 202, 213, 226, 231, 235, 257, 264, 265 and 285 cm⁻¹.", "On the zone's boundary, where a wave doubles the cell, the lowest mode at each point is 21 cm⁻¹ at q = (1, 0, 0), 22 cm⁻¹ at q = (0, 0, 1/4), 40 cm⁻¹ at q = (1, 0, −1/4), 61 cm⁻¹ at q = (1/2, 1/2, 0) and 63 cm⁻¹ at q = (1/2, 1/2, −1/4). The softest has 65% of its kinetic energy on Se, 24% on Sb and 11% on Cr, and moves the atoms mostly along b.", "The spectrum has no gap wider than 6 cm⁻¹.", "The displacements are rough, since they rest on long waves that slide layers, chains or molecules past one another.", "The forces are those of its calculated antiferromagnetic order at 0 K.", "The dispersion's lines are in the reciprocal axes of the conventional cell, and run from Γ up to the wave that doubles the cell in which modes are counted, so each point also has the modes that are folded onto it. A point with * is interpolated, which is least sure for the lowest branches, and can make a real mode imaginary. On a superlattice under 10 Å across, a low mode with * can be off by half or more, as one was in our test of HfVGe.", "The remaining notes are on the crystal's structure and ground state.", "The magnetic order is undecided, since the lowest states are too close to rank with confidence."]}, "run_times": {"this_property": ["r²SCAN+rVV10 single point, 134 runs (spin-polarised): from 98 s (24 atoms, 192 k-points) to 7.5 min (48 atoms, 64 k-points) on 16 vCPUs (AMD EPYC), summing to 9.0 h.", "phonopy, phonon spectrum and thermal properties from given force constants (12 atoms): 2 s on 4 vCPUs (Intel Xeon).", "phonopy, phonon density of states from given force constants (12 atoms): 2 s on 4 vCPUs (Intel Xeon).", "phonopy, phonon dispersion from given force constants (12 atoms): 1 s on 4 vCPUs (Intel Xeon).", "Together these used 144 vCPU-hours."]}}